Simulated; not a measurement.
{"formula": "Ag2NiF5", "space_group": "Pbam", "property": "band gap", "method": {"name": "HSE06, without phonons or spin–orbit coupling", "program": "dft", "known_error": "In our tests HSE06 and r²SCAN disagreed on which magnets are half-metals, as on Co₂MnSi and Co₂FeSi, and we have no test of one spin's gap against measurement."}, "notes": ["HSE06 exaggerates a metal's splitting of the spins, and can make a half-metal of one that really has no such gap, or no moments.", "The calculation keeps the crystal's symmetry, so it could miss a gap that needs orbitals or charges to order, or atoms to pair.", "The remaining notes are on the crystal's structure and ground state.", "r²SCAN+U can choose the wrong magnetic order, or give one to a crystal that really has none."], "caution": "The crystal's structure or ground state is in some doubt; see the notes after the results.", "structure": {"cell": {"a": 6.487, "b": 9.491, "c": 3.138}, "sites": [["Ag", "4g", -0.0141, 0.3265, 0], ["Ni", "2b", 0, 0, 0.5], ["F", "2d", 0, 0.5, 0.5], ["F", "4g", 0.1572, 0.9193, 0], ["F", "4h", 0.1558, 0.1828, 0.5]], "relaxed_in": "r²SCAN+U (U = 2.4 eV on Ni)", "starting_structure": "a calculated one from the Alexandria database"}, "values": {"band_gap_eV": 0.0, "gap_of_one_spin_eV": 4.38, "sizes_of_the_largest_moments_within_atomic_spheres_μB": {"Ni": 1.77, "Ag": 0.33, "F": 0.2}}, "ground_state": {"method": "r²SCAN+U", "program": "dft", "energy_above_hull_meV_per_atom": 36, "band_gap_eV": 0.0, "magnetic_order": "ferromagnetic"}, "notes_on_the_results": {"notes": ["The valence and conduction bands overlap, by at least 0.05 eV.", "It is a half-metal in HSE06: the majority spin has a gap of 4.38 eV, with the Fermi level about 1.1 eV above the gap's lower edge.", "In r²SCAN+U it is a half-metal too.", "The remaining notes are on the crystal's structure and ground state.", "The crystal comes out as a metal with its U, which suits insulators: a U favours moments, and an order of charges or orbitals that would open a gap can be missed."]}, "run_times": {"this_property": ["HSE06 single point with band energies, 2 runs (16 atoms, 72 k-points, bands at 14 k-points, spin-polarised): 8.8 to 9.5 min each on 16 vCPUs (AMD EPYC).", "PBEsol+U single point, 2 runs (16 atoms, 20 k-points, spin-polarised): 9 to 11 s each on 4 vCPUs (AMD EPYC).", "PBEsol+U search for the lowest filling of the orbitals (16 atoms, 20 k-points, spin-polarised, light settings): 64 s on 4 vCPUs (AMD EPYC).", "Together these used 5.0 vCPU-hours."]}}